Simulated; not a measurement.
{"formula": "BeSiSb2", "space_group": "I-42d", "property": "spin–orbit splittings at the band edges", "method": {"name": "r²SCAN with spin–orbit coupling", "program": "dft", "known_error": "In our tests on 11 semiconductors with no atom heavier than tellurium, r²SCAN's split-off energies were typically 5% under the measured ones (in Carrier and Wei, arXiv:cond-mat/0403409), while its gaps are usually too narrow, and its spin splittings have had only one test against measurement (Sakano et al., arXiv:1205.3005)."}, "notes": ["The bands, and so the gap, were made self-consistent with spin–orbit coupling, with no atom moved.", "Coordinates of k are in the reciprocal axes of the conventional cell.", "The remaining notes are on the crystal's structure and ground state.", "Without spin–orbit coupling, a narrow gap in r²SCAN+rVV10 of a compound of Sb, Te, Hg or Tl can be too wide as well as too narrow.", "With spin–orbit coupling a gap in r²SCAN+rVV10 is usually too narrow, so it needn't be nearer the real one than the gap without."], "caution": "Some of these results are doubtful; see the notes after them.", "values": {"r²SCAN_gap_without_the_coupling_eV": 0.61, "r²SCAN_gap_with_the_coupling_eV": 0.43, "valence_top_at": "Γ", "conduction_bottom_at": "near k = (0, 0, 0.92)", "valence_split_off_energy_eV": 0.59, "valence_spin_splitting_meV": 0, "valence_spin_splitting_coefficient_α_eV_Å": 0.11, "conduction_spin_splitting_meV": 0}, "structure": {"cell": {"a": 5.795, "c": 11.588}, "sites": [["Be", "4a", 0, 0, 0], ["Si", "4b", 0, 0, 0.5], ["Sb", "8d", 0.2283, 0.25, 0.125]], "relaxed_in": "r²SCAN+rVV10", "starting_structure": "a calculated one from the Alexandria database"}, "ground_state": {"method": "r²SCAN+rVV10", "program": "dft", "energy_above_hull_meV_per_atom": 39, "magnetic_order": "none"}, "notes_on_the_results": {"notes": ["r²SCAN's gap with the coupling, 0.43 eV, is well under HSE06's with spin–orbit coupling, 0.73, which can make the spin splittings many times too large.", "Without the coupling, the valence edge at Γ has three levels within 11 meV. With it, the second pair of levels there lies 11 meV lower than the first, and the third 594 meV lower. That fits one threefold level which the crystal field has split, with a split-off energy of 588 meV, though the levels' orbitals weren't examined.", "Without the coupling, the conduction edge isn't a threefold level that lies clear of the other bands, so it gets no split-off energy.", "Spins at the valence edge: the band's two branches lie within 1 meV of each other. Near Γ they part by 2αk, with a linear coefficient α of 0.11 eV Å across [0 0 1] and next to nothing along it. The two branches carry next to no spin. What they have is about 1% of a full spin, and its share on one axis, 50%, doesn't count.", "Spins at the conduction edge: the band's two branches lie within 1 meV of each other. The edge lies 0.045 Å⁻¹ from the zone-boundary point k = (0, 0, 1), where time reversal makes them meet, and 18 meV lower than the band there. That is more than the splitting, so the edge has been moved by something else, and no linear coefficient describes it."]}, "run_times": {"this_property": ["r²SCAN single point, 2 runs (8 atoms): 6 s (75 k-points) and 8 s (200 k-points) on 4 vCPUs (AMD EPYC).", "r²SCAN single point with band energies, 3 runs (8 atoms, 147 k-points): from 8 s (bands at 6 k-points) to 13 s (bands at 70 k-points) on 4 vCPUs (AMD EPYC), summing to 29 s.", "r²SCAN+SOC single point with band energies (8 atoms, 75 k-points, with a search for the band edges over many further k-points): 17 s on 16 vCPUs (Intel Xeon).", "Together these used 7.4 vCPU-minutes."]}}